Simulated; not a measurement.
{"formula": "TlAgYCl5", "space_group": "C2/c", "property": "orbital make-up of the electronic states", "method": {"name": "r²SCAN+rVV10, with Löwdin's projections of the states", "program": "our DFT code", "known_error": "In our tests on 61 crystals, our DFT code and VASP agreed within 0.05 eV on a centre and 1 point on a share nine times in ten, but another choice of orbitals often changes a share by 10 to 60% of itself, and typically moves a centre by 0.1 eV, or by 0.3 for an early metal's d and 0.7 for a metal's p."}, "notes": ["Our DFT code projects the states on free atoms' orbitals, made orthogonal by Löwdin's method, and our own script averages over energy, so counts and shares are approximate.", "A shell's centre is the mean energy of the middle 80% of its filled states, over all its element's atoms, and its marks are the means around their 10% and 90% points. Its count includes its share of the bonds, so a formally empty shell has one too.", "Energies are from the valence-band top, and states are counted down to −12 eV, or −17 for Tl 6s, Tl 6p, Y 4d and Cl 3p. A shell may have gaps between its marks, so its centre is a mean and needn't be a level. Weight in a distant band can pull a mark far out, and the centre too.", "The shares of the highest filled and the lowest empty state are means over any states that are degenerate with them. Those within 0.3 eV can differ, since a flatter band nearby can outweigh that state.", "The rest of the states lies in shells that aren't named, such as most elements' outer s, or in no orbital, as between the atoms. Most metals' empty p shells aren't projected on, so their neighbours' counts and shares take in part of that weight.", "The d shell of Y is wide enough to take in part of the neighbours' states, so its weight in the filled states can be too high.", "These states are calculated without spin–orbit coupling, which would split Tl 6p.", "The remaining notes are on the crystal's structure and ground state.", "r²SCAN+rVV10 puts Cu's and Ag's filled d levels too high, so such a compound's gap is typically 1 to 2 eV too narrow, and can close.", "With spin–orbit coupling a gap in r²SCAN+rVV10 is usually too narrow, so it needn't be nearer the real one than the gap without."], "caution": "The crystal's structure or ground state is in some doubt; see the notes after the results.", "structure": {"cell": {"a": 8.327, "b": 11.605, "c": 9.589, "beta": 105}, "sites": [["Tl", "4e", 0, 0.3732, 0.25], ["Ag", "4e", 0, 0.6519, 0.25], ["Y", "4a", 0, 0, 0], ["Cl", "4e", 0, 0.0981, 0.25], ["Cl", "8f", 0.131, 0.1925, 0.6158], ["Cl", "8f", 0.1959, 0.4236, 0.9823]], "relaxed_in": "r²SCAN+rVV10", "starting_structure": "a calculated one from the Alexandria database"}, "values": {"filled_shells": {"Tl 6s": {"electrons_per_atom": 2.0, "centre_eV": -3.22, "lower_mark_eV": -4.6, "upper_mark_eV": -0.5}, "Tl 6p": {"electrons_per_atom": 0.7, "centre_eV": null, "lower_mark_eV": null, "upper_mark_eV": -1.3}, "Ag 4d": {"electrons_per_atom": 9.9, "centre_eV": -1.68, "lower_mark_eV": -3.3, "upper_mark_eV": -0.4}, "Y 4d": {"electrons_per_atom": 1.6, "centre_eV": null, "lower_mark_eV": null, "upper_mark_eV": -1.2}, "Cl 3p": {"electrons_per_atom": 5.5, "centre_eV": -2.3, "lower_mark_eV": -3.7, "upper_mark_eV": -0.8}}, "shares_within_0.3_eV_of_the_valence_band_top_percent": {"Cl 3p": 49, "Ag 4d": 40, "Tl 6s": 8, "Y 4d": 2, "Tl 6p": 1, "the rest": 2}, "shares_within_0.3_eV_of_the_conduction_band_bottom_percent": {"Tl 6p": 32, "Y 4d": 28, "Cl 3p": 7, "Tl 6s": 1, "Ag 4d": 1, "the rest": 32}, "shares_of_the_highest_filled_state_percent": {"Cl 3p": 51, "Ag 4d": 36, "Tl 6s": 11, "the rest": 1}, "shares_of_the_lowest_empty_state_percent": {"Tl 6p": 31, "Y 4d": 30, "Cl 3p": 5, "Ag 4d": 1, "Tl 6s": 1, "the rest": 33}}, "ground_state": {"method": "r²SCAN+rVV10", "program": "our DFT code", "energy_above_hull_meV_per_atom": 52, "magnetic_order": "none"}, "notes_on_the_results": {"notes": ["Part of Tl 6p lies far down, among the s bands, which pull its lower mark down to −14.5 eV, and can pull its centre too, which comes out at −4.78 eV, so neither is given as a value.", "Part of Y 4d lies far down, among the s bands, which pull its lower mark down to −14.5 eV, and can pull its centre too, which comes out at −4.33 eV, so neither is given as a value.", "The remaining notes are on the crystal's structure and ground state.", "The crystal's relaxation moved far from the starting structure."]}, "run_times": {"this_property": ["Our DFT code, r²SCAN+rVV10 single point with density of states (16 atoms, 48 k-points, 486-point k-mesh for the density of states): 58 s on 16 vCPUs (Intel Xeon)."]}}